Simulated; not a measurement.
{"formula": "Pb2AlSnS5", "space_group": "Cmc2_1", "property": "relaxed structure and formation energy", "method": {"name": "r²SCAN", "program": "dft", "known_error": "On compounds other than oxides and halides in our tests, it missed measured formation enthalpies by 0.06 eV per atom and volumes by 1.6% on average. Its competing phases and elements may have used any of our builds. Put on one zero, their energies agreed within 0.13 meV per atom in nine of ten, but about one magnetic run in fifty ended in another state."}, "notes": ["A learned potential took the relaxation's first steps, and DFT finished it. No distortion of lower symmetry was looked for, except any that an order of spins or orbitals brings, so the crystal may be unstable against one.", "The values with spin–orbit coupling rest on a further run, with no atom moved. All the others leave it out. In our tests on four compounds of Pb, formation energies lay 0.12 eV per atom below measured enthalpies on average without the coupling, and 0.03 below with it.", "The hull is built from a list of measured and predicted phases of these elements, in the same method. Most of those were relaxed by a learned potential and then loosely by DFT, which in a few left the potential's cell as it was.", "Without spin–orbit coupling, which lowers free atoms of Tl, Pb, Bi and Po, the cohesive energy is too high.", "The states at the Fermi level are averaged over about 0.1 eV.", "A label such as Pb1 counts that element's sites, in the structure's order.", "The formation energy is relative to fcc Pb, fcc Al, grey Sn and orthorhombic S₈.", "Our list of phases has no other structure of this formula, so none was compared."], "values": {"formation_energy_eV_per_atom": -0.747, "energy_above_hull_meV_per_atom": 55, "cohesive_energy_eV_per_atom": 3.78, "band_gap_eV": 0.0, "states_at_fermi_level_per_eV_per_atom": 0.27, "unenhanced_sommerfeld_coefficient_mJ_per_K2_per_mol_of_atoms": 0.64, "density_g_per_cm3": 5.62, "volume_Å3_per_atom": 23.64, "magnetic_order": "none", "formation_energy_with_spin_orbit_eV_per_atom": -0.692, "band_gap_with_spin_orbit_eV": 0.0, "states_at_fermi_level_with_spin_orbit_per_eV_per_atom": 0.27, "dimensions_of_bonding": 3, "is_polar": true, "nearest_neighbours_Å": {"Al–S": 2.22, "Sn–S": 2.6, "Pb–S": 2.83}, "neighbours": {"Pb1": "6 S at 2.83 to 3.28 Å [2 more S at 3.43 Å]", "Pb2": "6 S (2 at 2.85, 2 at 3.06 and 2 at 3.09 Å) [PbS₆ trigonal prism; 1 more S at 3.50 Å]", "Al": "4 S (1 at 2.22, 1 at 2.28 and 2 at 2.31 Å) [AlS₄ tetrahedron, angles 104 to 115°]", "Sn": "6 S at 2.60 to 2.94 Å [SnS₆ octahedron, uneven bonds, angles 80 to 97°]", "S1": "2 Al at 2.31 Å (112° apart), 1 Sn at 2.94 Å and 1 Pb at 3.28 Å", "S2": "2 Sn at 2.66 Å (92° apart) and 3 Pb (1 at 2.97 and 2 at 3.06 Å)", "S3": "1 Al at 2.28 Å and 2 Sn at 2.74 Å", "S4": "1 Sn at 2.60 Å and 4 Pb (2 at 2.83 and 2 at 3.09 Å)", "S5": "1 Al at 2.22 Å and 4 Pb (2 at 2.85 and 2 at 3.27 Å)"}, "shortest_distances_of_other_pairs_Å": {"Al–Sn": 3.53, "Pb–Pb": 3.82, "Al–Al": 3.82, "Sn–Sn": 3.82, "Pb–Al": 3.9, "Pb–Sn": 3.98}, "lowest_mixture_of_other_formulas": [{"formula": "PbAl2S4", "space_group": "Fddd", "share_of_atoms": 0.389, "formation_energy_eV_per_atom": -1.135, "structure_is_by_analogy": true}, {"formula": "PbSnS3", "space_group": "Pnma", "share_of_atoms": 0.278, "formation_energy_eV_per_atom": -0.572, "structure_is_from": "the Materials Project"}, {"formula": "PbSnS2", "space_group": "Pmc2_1", "share_of_atoms": 0.222, "formation_energy_eV_per_atom": -0.577, "structure_is_from": "the Materials Project"}, {"formula": "PbS", "space_group": "Fm-3m", "share_of_atoms": 0.111, "formation_energy_eV_per_atom": -0.666, "structure_is_from": "the Materials Project"}], "energy_above_that_mixture_meV_per_atom": 55}, "structure": {"cell": {"a": 3.818, "b": 17.488, "c": 12.746}, "sites": [["Pb", "4a", 0, 0.1194, 0], ["Pb", "4a", 0, 0.127, 0.3483], ["Al", "4a", 0, 0.4481, 0.2426], ["Sn", "4a", 0, 0.2051, 0.6418], ["S", "4a", 0, 0.0367, 0.6431], ["S", "4a", 0, 0.2891, 0.9965], ["S", "4a", 0, 0.3225, 0.291], ["S", "4a", 0, 0.3531, 0.6597], ["S", "4a", 0, 0.4891, 0.8935]], "relaxed_in": "r²SCAN", "before_relaxation": {"source": "a calculated one from the Alexandria database", "space_group": "Cmc2_1", "cell": {"a": 3.842, "b": 17.594, "c": 12.763}, "sites": [["Pb", "4a", 0, 0.1192, 0], ["Pb", "4a", 0, 0.1267, 0.3488], ["Al", "4a", 0, 0.448, 0.2443], ["Sn", "4a", 0, 0.2052, 0.6437], ["S", "4a", 0, 0.0371, 0.6443], ["S", "4a", 0, 0.2887, 0.9974], ["S", "4a", 0, 0.3229, 0.2945], ["S", "4a", 0, 0.354, 0.6626], ["S", "4a", 0, 0.4896, 0.8961]]}}, "notes_on_the_results": {"notes": ["Through its 6 S, Pb1 shares edges with 4 Pb and 2 Sn, and corners with 6 Pb (Pb–S–Pb 119 to 167°), 4 Al and 1 Sn. Through its 6 S, Pb2 shares faces with 2 Pb, edges with 2 Pb and 1 Sn, and corners with 6 Pb (Pb–S–Pb 119 to 167°), 2 Al and 4 Sn. Through its 4 S, Al shares edges with 2 Sn, and corners with 6 Pb and 2 Al (Al–S–Al 112°). Through its 6 S, Sn shares edges with 3 Pb, 2 Al and 2 Sn, and corners with 5 Pb.", "No lower state came from starting with parallel or opposed spins.", "Its electrons could fill whole bands, but these overlap the next by at least 0.92 eV."]}, "run_times": {"relaxation_and_ground_state": ["The learned potential PET-MAD, first guess at the structure, which DFT may not use (18 atoms): 15 s on 4 vCPUs (AMD EPYC).", "r²SCAN single point, 2 runs (18 atoms): 29 s (80 k-points, light settings) and 60 s (24 k-points, spin-polarised) on 4 vCPUs (Intel Xeon).", "r²SCAN single point, 6 runs (spin-polarised, light settings): from 6 s (18 atoms, 80 k-points) to 41 s (36 atoms, 40 k-points) on 16 vCPUs, summing to 2.6 min.", "r²SCAN relaxation, 2 runs (18 atoms): 18 s (240 k-points, 6 steps) and 54 s (120 k-points, 9 steps) on 16 vCPUs.", "r²SCAN single point with band energies (18 atoms, 120 k-points, bands at 122 k-points): 16 s on 16 vCPUs (AMD EPYC).", "r²SCAN single point with density of states (18 atoms, 81 k-points, 648-point k-mesh for the density of states): 10 s on 16 vCPUs (AMD EPYC).", "r²SCAN+SOC single point with density of states (18 atoms, 81 k-points, 648-point k-mesh for the density of states): 47 s on 16 vCPUs (AMD EPYC).", "Together these used 87 vCPU-minutes."]}}